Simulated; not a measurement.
{"formula": "Zr2Zn3Al", "space_group": "P6_3/mmc", "property": "a calculation that gave no result", "of": {"calculation": "magnetocrystalline anisotropy", "settings": {"functional": "r2SCAN", "self-consistent": false}}, "method": {"name": "magnetocrystalline anisotropy, for the crystal as relaxed in r²SCAN", "program": "dft"}, "notes": ["The remaining notes are on the crystal's structure and ground state.", "r²SCAN can give a metal moments that are too large, or that the real one lacks, and can choose the wrong order."], "caution": "The crystal's structure or ground state is in some doubt; see the notes after the results.", "structure": {"cell": {"a": 5.256, "c": 8.416}, "sites": [["Zr", "4f", "1/3", "2/3", 0.0676], ["Zn", "6h", 0.8264, 0.6528, 0.25], ["Al", "2a", 0, 0, 0]], "relaxed_in": "r²SCAN", "starting_structure": "a calculated one from the Alexandria database"}, "ground_state": {"method": "r²SCAN", "program": "dft", "energy_above_hull_meV_per_atom": 2, "magnetic_order": "antiferromagnetic", "kind_of_order_is_decided_in_this_method": false}, "notes_on_the_results": {"notes": ["The anisotropy is not settled, since the spins' response to spin–orbit coupling could not be solved.", "The remaining notes are on the crystal's structure and ground state.", "The magnetic order is undecided, since the lowest states are too close to rank with confidence.", "In its magnetic order, a distortion strains the crystal by up to 0.5% and shifts atoms by up to 0.02 Å, which is averaged out in the structure that is given."]}, "run_times": {"this_calculation": ["r²SCAN single point with force-theorem magnetic anisotropy, stopped by an error (24 atoms, 108 k-points, spin-polarised): 3.2 min on 16 vCPUs (Intel Xeon)."]}}